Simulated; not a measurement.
{"series": "Layers of tmm* (tmm is trimethylenemethane, C4H6), on the faces of conductors", "what_changes": "the face", "about": "These values are gathered from the members' own records, and the series may have further members that aren't given here. A pair of members is compared in the methods that have both. The methods disagree on it if two put it in opposite orders, each by more than any stated margin, and it's otherwise too close to tell if one is within that margin. Signs are counted likewise. A percentage is null where the mean size is within the margin. Agreement between methods doesn't show that they're right.", "quantities": [{"quantity": "the rise in the mean energy of a copy from a lone one to 3 a nm², with the layer's energy taken as linear between the calculated counts, in eV", "methods_and_checks": ["Plane-wave PAW DFT. rev-vdW-DF2 made the structures and vibrations, from starts that learned potentials proposed, and r²SCAN+rVV10, optB88-vdW and RPBE are single points on those structures. optB88-vdW is close kin to rev-vdW-DF2, so their agreement shows little. RPBE has no dispersion, so it binds large fragments too weakly, to the slab and to each other. A star marks what is adsorbed. Energies are electronic, with no zero-point energy unless they say so. PET-MAD ran with D3 dispersion. Each layer is the lowest that was found with every copy whole and touching the slab, and with no atom of the slab over about 1.8 Å from its site. It has to repeat with the cell, so an order that doesn't fit is missed. Copies may not come within bonding distance, of about 1.25 single bonds, except by metal, Si or B atoms, or as bare P. Nothing here tests a layer against breaking up, or against a compound of the film. Against the 7 densest layers seen in vacuum on Ru and Rh, the mean absolute error was 0.10 of a layer (17% of the mean size) in rev-vdW-DF2, 0.14 (23%) in r²SCAN+rVV10, 0.10 (17%) in optB88-vdW and 0.08 (14%) in RPBE. Ours end where one more molecule binds by under 30 kT, partly at assumed temperatures, and Cl's and Br's were 56% and 31% too dense in rev-vdW-DF2, though slow sticking may limit the measured ones. Against 2 measured falls of binding with coverage on Ru, the mean absolute error was 0.18 eV (41% of the mean size) in rev-vdW-DF2, 0.15 (34%) in r²SCAN+rVV10, 0.18 (40%) in optB88-vdW and 0.07 (16%) in RPBE. So rev-vdW-DF2 met our pass mark (20% in the layers, and 0.2 eV and 50% in the falls). No measured case was of a large ligand, or on Mo or a compound."], "members": [{"member": "CsCl-type RuSi(110)", "note": "Its own record lists doubts.", "rev-vdW-DF2": 0.2, "r²SCAN+rVV10": 0.19, "optB88-vdW": 0.23, "RPBE": 0.39}, {"member": "Ru(0001)", "rev-vdW-DF2": 0.26, "r²SCAN+rVV10": 0.27, "optB88-vdW": 0.27, "RPBE": 0.42}, {"member": "Ru(10-11)", "note": "Its own record lists doubts.", "rev-vdW-DF2": 0.28, "r²SCAN+rVV10": 0.29, "optB88-vdW": 0.26, "RPBE": 0.39}, {"member": "Ru(10-15)", "note": "Its own record lists doubts.", "rev-vdW-DF2": 0.32, "r²SCAN+rVV10": 0.33, "optB88-vdW": 0.31, "RPBE": 0.44}, {"member": "RuAl(100)", "rev-vdW-DF2": 0.12, "r²SCAN+rVV10": 0.09, "optB88-vdW": 0.1, "RPBE": 0.31}, {"member": "RuAl(110)", "rev-vdW-DF2": 0.24, "r²SCAN+rVV10": 0.25, "optB88-vdW": 0.21, "RPBE": 0.42}], "agreement": {"margin": 0.03, "all methods but RPBE": {"on_each_member's_sign": {"agree": 6, "disagree": 0}, "on_each_pair's_order": {"agree": 11, "disagree": 0, "too_close_to_tell": 4}}, "all methods": {"on_each_member's_sign": {"agree": 6, "disagree": 0}, "on_each_pair's_order": {"agree": 7, "disagree": 0, "too_close_to_tell": 8}}, "r²SCAN+rVV10 against rev-vdW-DF2": {"on_each_member's_sign": {"agree": 6, "disagree": 0}, "on_each_pair's_order": {"agree": 13, "disagree": 0, "too_close_to_tell": 2}, "mean_difference": 0.0, "mean_absolute_difference_as_percent_of_the_mean_size": 5.6, "mean_absolute_difference_in_changes_between_members_as_percent_of_their_mean_size": 20.6}, "optB88-vdW against rev-vdW-DF2": {"on_each_member's_sign": {"agree": 6, "disagree": 0}, "on_each_pair's_order": {"agree": 11, "disagree": 0, "too_close_to_tell": 4}, "mean_difference": -0.00667, "mean_absolute_difference_as_percent_of_the_mean_size": 8.5, "mean_absolute_difference_in_changes_between_members_as_percent_of_their_mean_size": 31.7}, "RPBE against rev-vdW-DF2": {"on_each_member's_sign": {"agree": 6, "disagree": 0}, "on_each_pair's_order": {"agree": 7, "disagree": 0, "too_close_to_tell": 8}, "mean_difference": 0.158, "mean_absolute_difference_as_percent_of_the_mean_size": 66.9, "mean_absolute_difference_in_changes_between_members_as_percent_of_their_mean_size": 50.0}}}]}